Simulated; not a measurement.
{"formula": "Hf3O3N2", "space_group": "Cmcm", "property": "doping limits", "method": {"name": "r²SCAN supercells of the charged native defects, at one k-point, relaxed in VASP, given their energies by single points in our DFT code, corrected for their size, and set against HSE06's band edges", "program": "VASP 6.6.1 for the supercells' structures, with our DFT code for their energies, our DFT code for the band edges and the permittivity, and pydefect 0.10.1 for the correction", "known_error": "Where two crystals' limits differed by 0.75 eV or more, the one with the lower value had reached the higher measured carrier density in 26 of 26 p-type pairs, mostly against three oxides, and 36 of 47 n-type ones, and in wide gaps the limits can be too hopeful by 0.7 eV or more. Those tests had VASP's energies for the supercells, and not our DFT code's. The cells weren't relaxed again in our DFT code, which would usually change the energies only slightly."}, "notes": ["The limits are from vacancies of Hf, O and N; interstitial Hf, O and N; the antisites O on N, O on Hf, N on Hf, Hf on O, Hf on N and N on O. Net charges are in brackets, with any spin. With its electrons paired, each is taken at its usual charges, or, if it has none, at growing charges of both signs, up to one that is too great for it, and beyond 4 only as far as its ions' full charges lead. Unpaired electrons are tried where one of those states has a level for them. A listed state needn't be the defect's stable one anywhere in the gap, and at a high charge may include carriers that the host traps beside it. The supercell has 80 atoms, and its images lie 10.5 Å apart. There, at one mean-value k-point, away from Γ, VASP relaxed 158 defect structures with PBEsol, and then, with r²SCAN, each defect's best at each charge that it held. A relaxation stops, often at its first step in the second functional, once it is predicted to gain under 4 meV more in the first or 8 meV in the second, and that gain is counted. One that runs out of steps may have up to 50 meV left. The size correction (after Kumagai and Oba) uses a static permittivity of 12 to 22 by axis.", "A limit is the Fermi level at which the first of these native defects costs nothing, and says nothing of whether a dopant dissolves or is shallow.", "The remaining notes are on the crystal's structure and ground state.", "The gap in r²SCAN is typically 20 to 30% too narrow, by our tests."], "caution": "The crystal's structure or ground state is in some doubt; see the notes after the results.", "values": {"host_band_gap_eV": 4.58, "p_type_limit_above_valence_band_eV": 2.28, "n_type_limit_below_conduction_band_eV": 1.96, "growth_for_these_limits": "the best for each doping"}, "structure": {"cell": {"a": 4.031, "b": 10.51, "c": 10.535}, "sites": [["Hf", "4c", 0, 0.1918, 0.25], ["Hf", "8f", 0, 0.1438, 0.5571], ["O", "4c", 0, 0.7519, 0.25], ["O", "8f", 0, 0.0436, 0.116], ["N", "8f", 0, 0.3008, 0.0789]], "relaxed_in": "r²SCAN", "starting_structure": "a calculated one from the Materials Project"}, "ground_state": {"method": "r²SCAN", "program": "our DFT code", "energy_above_hull_meV_per_atom": 25, "magnetic_order": "none"}, "notes_on_the_results": {"notes": ["Aligned by the mean electrostatic potential, HSE06's valence-band top lies 0.48 eV below r²SCAN's, and its conduction-band bottom 0.32 eV above r²SCAN's, whose gap is 3.77 eV with the supercell's settings. These values leave out spin–orbit coupling, which hardly changes the ground state's gap. HSE06 can make a gap this wide too narrow, and both limits too hopeful. In our tests the limits were up to 0.7 eV too hopeful in main-group oxides and nitrides, and the gaps fell shortest in salts, while those of titanates and a tantalate were about right. The chemical potentials are bounded by the crystal's competing phases, calculated in our DFT code with r²SCAN at 0 K, and by N₂ and O₂ at 1000 K and 1 bar, with free energies from CODATA and the NIST-JANAF tables. Any lower form of its own formula is ignored. These energies put the crystal 7 meV per atom above its competing phases of other formulas, which is within the functional's error, so it is taken as level with them, which narrows the chemical potentials' range or fixes them.", "The formation energies and limits are from single points in our DFT code with r²SCAN, at the same k-point, on the structures that VASP relaxed in that functional. The elements' energies are our DFT code's too, as the chemical potentials are. The structures, the spins and the orbitals that decide which states count are VASP's. So are r²SCAN's own gap and band edges above.", "p-type limit: 2.28 eV, counted from the valence-band top into the gap. With the Fermi level there, O on N (+) costs nothing. This is with chemical potentials, counted from the elements at 0 K, of −3.06 eV for Hf, −4.17 eV for O and −1.03 eV for N, in equilibrium with N₂ gas at 1000 K and 1 bar, solid HfO₂ from the Materials Project and solid Hf₂ON₂ from the Materials Project.", "In that growth, with the Fermi level at the valence-band top, the formation energies, in the order in which the donors would pin it, are −2.28 eV for O on N (+), −3.49 eV for interstitial Hf (3+, spin 1/2), −3.36 eV for the N vacancy (3+), −5.59 eV for Hf on N (5+), −6.69 eV for Hf on N (6+, spin 1/2), −5.57 eV for Hf on O (5+, spin 1/2), −2.19 eV for the O vacancy (2+), −6.55 eV for Hf on O (6+), −7.31 eV for Hf on N (7+), −1.85 eV for the N vacancy (2+, spin 1/2), −3.32 eV for Hf on N (4+, spin 1/2), −2.19 eV for Hf on O (4+), −1.17 eV for Hf on O (3+, spin 1/2), −0.72 eV for Hf on N (3+), −0.08 eV for the O vacancy (+, spin 1/2), 0.15 eV for the N vacancy (+), 1.16 eV for interstitial N (2+, spin 1/2), 1.69 eV for Hf on O (2+), 2.17 eV for Hf on N (2+, spin 1/2), 2.23 eV for interstitial N (+, spin 1), 8.98 eV for N on Hf (3+), 7.83 eV for N on Hf (2+, spin 1/2), 5.09 eV for Hf on O (+, spin 1/2), 5.32 eV for Hf on N (+), 6.47 eV for N on Hf (+), 13.67 eV for O on Hf (2+) and 12.83 eV for O on Hf (+, spin 1/2). The energy of interstitial N (3+) isn't given, since its structure may not be the lowest. The energy of interstitial Hf (4+) isn't given, since its structure may not be the lowest. Where a defect costs more at a greater charge, by these energies it never takes that charge with the Fermi level in the gap. O on N (+) has 4 Hf at 2.16 to 2.26 Å, where N had 4 Hf at 2.11 to 2.19 Å.", "n-type limit: 1.96 eV, counted from the conduction-band bottom into the gap. With the Fermi level there, N on O (−) costs nothing. This is with chemical potentials, counted from the elements at 0 K, of −2.05 eV for Hf, −4.68 eV for O and −1.79 eV for N, in equilibrium with solid HfO₂ from the Materials Project, solid Hf₂ON₂ from the Materials Project and solid HfN from OQMD. The limit depends on how stable solid HfN really is, for which only a predicted structure was used.", "In that growth, with the Fermi level at the conduction-band bottom, the formation energies, in the order in which the acceptors would pin it, are −1.96 eV for N on O (−), −1.87 eV for the Hf vacancy (4−), −0.93 eV for O on Hf (6−), 0.70 eV for N on Hf (5−), 1.55 eV for O on Hf (5−, spin 1/2), 0.71 eV for interstitial N (2−, spin 1/2), 1.62 eV for N on Hf (4−, spin 1/2), 2.13 eV for the N vacancy (4−, spin 1/2), 2.21 eV for O on Hf (4−), 2.00 eV for the N vacancy (3−, spin 1), 3.20 eV for N on Hf (3−), 2.16 eV for the N vacancy (2−, spin 1/2), 4.38 eV for Hf on O (4−), 4.28 eV for O on Hf (3−, spin 1/2), 4.38 eV for Hf on O (3−, spin 1/2), 5.21 eV for Hf on N (3−), 4.78 eV for Hf on O (2−), 2.54 eV for the N vacancy (−, spin 1), 5.48 eV for Hf on N (2−, spin 1/2), 5.50 eV for N on Hf (2−, spin 1/2), 2.77 eV for interstitial O (−, spin 1/2), 8.30 eV for O on Hf (2−), 5.31 eV for Hf on O (−, spin 1/2), 6.16 eV for Hf on N (−), 8.31 eV for N on Hf (−) and 10.94 eV for O on Hf (−, spin 1/2). The energy of interstitial N (−) isn't given, since its structure may not be the lowest. The energy of interstitial N (3−) isn't given, since its structure may not be the lowest. The energy of interstitial O (2−) isn't given, since its structure may not be the lowest. Where a defect costs more at a greater charge, by these energies it never takes that charge with the Fermi level in the gap. For the Hf vacancy (3−) there is only a rough estimate from PBEsol, by which it would pin the Fermi level later. N on O (−) has 4 Hf at 2.07 to 2.22 Å, where O had 4 Hf at 2.11 to 2.31 Å.", "O on Hf (4+) and O on Hf (3+) are left out, since each doesn't hold that charge here, and takes electrons from the valence band or from distant atoms. N on Hf (7−) and N on Hf (6−) are left out, since each doesn't hold that charge here, and gives electrons to the conduction band or to distant atoms. Whether a defect holds a charge was tested only in PBEsol or r²SCAN, so a state that is left out might be held with the Fermi level between r²SCAN's band edge and HSE06's. A hole or an electron in a wide orbital that is made of a band's own states is taken to move with that band's edge from r²SCAN to HSE06. The formation energies above include that change, which is 0.97 eV for O on Hf (2+), 0.97 eV for N on Hf (3+) and 0.48 eV for interstitial O (−, spin 1/2).", "The remaining notes are on the crystal's structure and ground state.", "The crystal lies 25 meV per atom above another structure of this formula, one from our own calculations in space group Cmc2_1."]}, "run_times": {"this_property": ["Our DFT code, r²SCAN single point, 60 runs: from 7 s (16 atoms, 48 k-points) to 7.7 min (81 atoms, 1 k-point, spin-polarised, charged cell) on 4 vCPUs (Intel Xeon), summing to 2.4 h.", "Our DFT code, HSE06 single point with band energies (16 atoms, 24 k-points, bands at 3 k-points): 56 s on 16 vCPUs (Intel Xeon).", "Our DFT code, r²SCAN single point with band energies (16 atoms, 96 k-points, bands at 4 k-points): 12 s on 4 vCPUs (Intel Xeon 6975P-C).", "Our DFT code, r²SCAN DFPT Γ-point phonons, permittivity and Born charges with their ground state (16 atoms, 48 k-points, further k-points of its own for the field's response): 60 s on 16 vCPUs (AMD EPYC).", "pydefect, finite-size charge corrections, 222 runs: 1 to 4 s each on 4 vCPUs, summing to 9.0 min.", "Its runs, timed or not, include those on the perfect crystal, and any on an element, but not those behind its hull of competing phases."]}}